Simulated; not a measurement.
{"formula": "CoRh2", "space_group": "P-3m1", "property": "optical response and colour of a metal", "method": {"name": "r²SCAN", "program": "dft", "known_error": "In our tests on 21 metals, its reflectance near 633 nm missed the measured one by 4 percentage points in the median, but by 19 to 28 in copper, TiN and AuAl₂, and in an earlier test by 38 in VN."}, "notes": ["The spectrum is that of independent particles, without local fields or spin–orbit coupling. The free electrons' damping isn't calculated, but taken as 0.1 eV. The transitions between bands are smeared by 0.1 eV, and their lifetimes, which would smooth peaks and dips, are left out.", "A reflectance is a flat surface's at normal incidence, and the colour is that of its mirror reflection in daylight. They and ε are means over polarisations. The film is free-standing and has that mean ε, and the sunlight is AM1.5G. The sphere is far smaller than the wavelength, and a value for a range is a mean over photon energy. The dip is the lowest clear local minimum from 390 to 750 nm, and its place is only rough.", "These are the figures of the magnetic order that is given, and can change much with that order. The plasma energy and colour can be far off if the moments are false.", "The lowest plasmon is taken as the first energy at which ε₁ rises through zero with an ε₂ under 2, or under 5 if that zero is sharp. The strongest peak of energy loss can lie far higher. Over 8 eV ε₁ often grazes zero, so the plasmon can be many eV wide, and another zero could have counted. Its energy hasn't been tested against measurement.", "The remaining notes are on the crystal's structure and ground state.", "r²SCAN puts the magnetic metals Cr, Fe and Co too low in energy beside many of their compounds, so one that has been made can seem unstable, most of all where that element is among its competing phases.", "r²SCAN can give a metal moments that are too large, or that the real one lacks, and can choose the wrong order."], "structure": {"cell": {"a": 2.651, "c": 6.399}, "sites": [["Co", "1a", 0, 0, 0], ["Rh", "2d", "1/3", "2/3", 0.3214]], "relaxed_in": "r²SCAN", "starting_structure": "a calculated one from the Alexandria database"}, "values": {"unscreened_plasma_energy_of_free_electrons_eV": 6.65, "least_unscreened_plasma_energy_over_polarisations_eV": 3.92, "polarisation_of_plasmon_and_onset": "across c", "lowest_plasmon_eV": 9.4, "interband_onset_eV": null, "reflectance_percent": {"450 nm": 72, "550 nm": 76, "633 nm": 78, "650 nm": 79}, "permittivity_at_633_nm": {"ε1": -26, "ε2": 27}, "dip_in_reflectance": {"wavelength_nm": 420, "reflectance_percent": 70}, "interband_ε2": {"0.5 eV": 200, "0.75 eV": 118, "1 eV": 92, "1.25 eV": 64, "1.5 eV": 43, "2 eV": 26, "3 eV": 17, "5 eV": 4.6}, "plasmonic_quality_−ε1/ε2_at_633_nm": 0.96, "colour_CIELAB": {"L*": 90, "a*": 0, "b*": 3, "C*": 3}, "sunlight_absorbed_by_an_opaque_piece_percent": 20, "daylight_through_a_10_nm_film_percent": 13, "width_of_hyperbolic_range_eV": 0.0, "absorption_of_a_small_sphere_in_water_um2_per_um3": {"400 to 700 nm": 8.4, "700 to 1350 nm": 1.6}, "mean_interband_ε2_from_800_to_2500_nm": 94}, "ground_state": {"method": "r²SCAN", "program": "dft", "energy_above_hull_meV_per_atom": 55, "magnetic_order": "antiferromagnetic"}, "notes_on_the_results": {"notes": ["The free electrons' plasma energy is 6.65 eV (7.7 across c and 3.9 along c). The plasmon is given for light polarised across c, where the crystal conducts best. With the transitions between bands, the lowest plasmon lies at 9.40 eV, where that polarisation's ε₁ rises through zero and ε₂, with the free electrons' part, is 1.9.", "For light polarised across c, the ε₂ of the transitions between bands is already over 1 at 0.3 eV, the lowest energy that is looked at, so no onset is given. A clear window, in which it stays under 1 just above the plasmon, is looked for only where the plasmon lies under 5 eV.", "At 633 nm, depending on the polarisation, it reflects 79% across c and 75% along c, a contrast of 4 points.", "The absorption of a small sphere of it in water has no strong, clear peak between 0.5 and 5 eV, but rises to 99 μm² per μm³ by 5 eV. The sphere's plasmon needs ε₁ near −3.5 and a small ε₂.", "From 0.3 eV, the lowest energy that is looked at, to 0.35 eV, ε₁ is negative for one polarisation and positive for another. But to count as hyperbolic it has to be larger in size than ε₂ in both, and no such range is 0.05 eV wide. Within that stretch it comes nearest at 0.30 eV, where ε is −473 + 420i across c and 25 + 384i along c."]}, "run_times": {"this_property": ["r²SCAN single point with independent-particle optics (6 atoms, 1,444 k-points, 111 bands, k·p interpolation between the k-points, spin-polarised): 3.1 min on 4 vCPUs (Intel Xeon)."]}}